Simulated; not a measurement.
{"formula": "Sc6Ni5Rh", "space_group": "Cmmm", "property": "optical response and colour of a metal", "method": {"name": "r²SCAN", "program": "dft", "known_error": "In our tests on 21 metals, its reflectance near 633 nm missed the measured one by 4 percentage points in the median, but by 19 to 28 in copper, TiN and AuAl₂, and in an earlier test by 38 in VN."}, "notes": ["The spectrum is that of independent particles, without local fields or spin–orbit coupling. The free electrons' damping isn't calculated, but taken as 0.1 eV. The transitions between bands are smeared by 0.1 eV, and their lifetimes, which would smooth peaks and dips, are left out.", "A reflectance is a flat surface's at normal incidence, and the colour is that of its mirror reflection in daylight. They and ε are means over polarisations. The film is free-standing and has that mean ε, and the sunlight is AM1.5G. The sphere is far smaller than the wavelength, and a value for a range is a mean over photon energy. The dip is the lowest clear local minimum from 390 to 750 nm, and its place is only rough.", "The lowest plasmon is taken as the first energy at which ε₁ rises through zero with an ε₂ under 2, or under 5 if that zero is sharp. The strongest peak of energy loss can lie far higher. Over 8 eV ε₁ often grazes zero, so the plasmon can be many eV wide, and another zero could have counted. Its energy hasn't been tested against measurement."], "structure": {"cell": {"a": 4.47, "b": 13.412, "c": 6.315}, "sites": [["Sc", "4k", 0, 0, 0.2472], ["Sc", "8n", 0, 0.3321, 0.2486], ["Ni", "2b", 0.5, 0, 0], ["Ni", "4i", 0, 0.1655, 0], ["Ni", "4j", 0, 0.1663, 0.5], ["Rh", "2c", 0.5, 0, 0.5]], "relaxed_in": "r²SCAN", "starting_structure": "a calculated one from the Alexandria database"}, "values": {"unscreened_plasma_energy_of_free_electrons_eV": 5.82, "least_unscreened_plasma_energy_over_polarisations_eV": 5.75, "polarisation_of_plasmon_and_onset": "none, as they are those of the mean ε", "lowest_plasmon_eV": 13.19, "interband_onset_eV": null, "reflectance_percent": {"450 nm": 36, "550 nm": 33, "633 nm": 42, "650 nm": 45}, "permittivity_at_633_nm": {"ε1": -1.6, "ε2": 6.9}, "dip_in_reflectance": {"wavelength_nm": 520, "reflectance_percent": 30}, "interband_ε2": {"0.5 eV": 36, "0.75 eV": 23, "1 eV": 12, "1.25 eV": 8.2, "1.5 eV": 7.5, "2 eV": 6.5, "3 eV": 10, "5 eV": 11}, "plasmonic_quality_−ε1/ε2_at_633_nm": 0.23, "colour_CIELAB": {"L*": 65, "a*": 9, "b*": -2, "C*": 9}, "sunlight_absorbed_by_an_opaque_piece_percent": 40, "daylight_through_a_10_nm_film_percent": 50, "width_of_hyperbolic_range_eV": 0.0, "absorption_of_a_small_sphere_in_water_um2_per_um3": {"400 to 700 nm": 21, "700 to 1350 nm": 8.6}, "mean_interband_ε2_from_800_to_2500_nm": 16}, "ground_state": {"method": "r²SCAN", "program": "dft", "energy_above_hull_meV_per_atom": 8, "magnetic_order": "none"}, "notes_on_the_results": {"notes": ["The free electrons' plasma energy is 5.82 eV (5.9 along a, 5.7 along b and 5.8 along c). The mean ε₁ first rises through zero at 2.07 eV, but with an ε₂ of 7.0 that is too damped to count as a plasmon. The lowest zero that is sharp, or has little loss, is the plasmon at 13.19 eV.", "Up to 8 eV, the mean ε₂ of the transitions between bands has local peaks of 15 at 3.7 eV and 4.7 at 7.2 eV. It is already over 1 at 0.3 eV, the lowest energy that is looked at, so no onset is given. A clear window, in which it stays under 1 just above the plasmon, is looked for only where the plasmon lies under 5 eV.", "Between 0.5 and 5 eV, a small sphere of it in water absorbs with its most prominent peak at 1.90 eV, where its cross-section for each volume is 29 μm² per μm³ and ε is −2.7 + 6.8i for the polarisation that absorbs most. By 5 eV that cross-section has risen further, to 49. The sphere's plasmon needs ε₁ near −3.5 and a small ε₂.", "From 3.96 eV to 4.37 eV, ε₁ is negative for one polarisation and positive for another, and that is the widest of several such stretches. But to count as hyperbolic it has to be larger in size than ε₂ in both, and no such range is 0.05 eV wide. Within that stretch it comes nearest at 4.15 eV, where ε is −0.43 + 12i along a, −0.09 + 12i along b and 0.43 + 12i along c."]}, "run_times": {"this_property": ["r²SCAN single point with independent-particle optics (12 atoms, 320 k-points, 80-point k-mesh for the optics, 207 bands, k·p interpolation between the k-points): 1.9 min on 4 vCPUs (AMD EPYC)."]}}